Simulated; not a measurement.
{"material": "amorphous SiO₂/largely crystalline HfO₂ with an oxide layer of 50% Pb and 50% Ti", "family": "dipole layers between amorphous silica and largely crystalline hafnia", "design": {"dopant": "Ti", "codopant": "Pb", "share": 50}, "added_cations_1e14_per_cm2": {"Pb": 3.63, "Ti": 3.63}, "method": "Learned potentials made this structure. NEP89 quenched the two films, and PET-MAD relaxed them, and then, with every mass set to 25 u, melted the middle of the stack at 5000 K, held it at 3200 K for 4.5 ps, cooled it to 1400 K in 9 ps and then to 100 K, and relaxed it. r²SCAN at 500 eV (PAW, Γ point, dipole correction) then relaxed it for up to 12 steps, towards 0.12 eV/Å. Atoms tagged 0 stayed where the potentials put them, and those tagged 2 moved as one body. The undoped stacks' and crystalline oxides' values were calculated beforehand in the DFT code, with the same PAW files. A threshold shift is the vacuum step of a blank, which is the same stack with a layer of HfO₂, less this stack's.", "check_against_measurements": "This method missed its check: for six elements, differences between mean shifts were 0.32 V off, where 0.25 was allowed and predicting no change gives 0.44. That supports a large change's direction, and not its size. The other quantities are unchecked. No measured shift was compared for Pb. Measured with Ti alone, in other stacks: about +0.25 V for 1 nm of its oxide (Maeng et al., Applied Physics Letters 96, 082905, 2010).", "limits": "There is no silicon channel, gate metal or fixed charge, and the layer was put at the interface by hand. The potentials have no explicit long-range electrostatics. PET-MAD's energies favour large dipoles more than r²SCAN's do, so it probably exaggerates differences between layers. The slab's free faces can set its gap. The melt's height is fixed by an assumed volume for each oxide, which the added thickness mostly repeats.", "note": "This is one small glass. Its step scatters from glass to glass by 0.6 to 1.2 V, depending on the layer, so only the mean of many is a prediction. A state's shares are as the DFT code divides it among the atoms, and another division would give other shares.", "zero_of_the_shifts": "The blank only adds HfO₂ to HfO₂, which should shift nothing, yet its vacuum step lies 0.26 ± 0.05 V from that of the stack with no layer, for an unknown cause. So the zero of these shifts is unsure by about that much, and those from the blank were mostly more negative than the measured ones.", "threshold_shift_of_all_cells_V": {"mean": -0.456, "standard_error": 0.061, "cells": 127, "mean_from_the_stack_with_no_layer": -0.196}, "r2SCAN": {"vacuum_step_hafnia_less_silica_eV": -1.966, "slab_gap_eV": 3.025, "highest_filled_state_shares": {"Si": 0.03, "O": 0.96, "Hf": 0.0, "Pb": 0.0, "Ti": 0.01}, "lowest_empty_state_shares": {"Si": 0.0, "O": 0.2, "Hf": 0.04, "Pb": 0.02, "Ti": 0.74}, "threshold_shift_V": 0.049, "largest_force_left_eV_per_angstrom": 0.071, "dopants": {"Pb": {"effective_coordination_number": 3.23, "oxygen_bond_angstrom": 2.361, "share_of_its_oxygens_on_Si": 0.62, "share_of_its_oxygens_on_Hf": 0.23}, "Ti": {"effective_coordination_number": 4.65, "oxygen_bond_angstrom": 1.877, "share_of_its_oxygens_on_Si": 0.44, "share_of_its_oxygens_on_Hf": 0.44}}, "Si_O_Si_bridges": 40, "oxygens_on_one_Si": 16, "O_O_bonds": 0}, "structure_from_the_learned_potentials": {"cell_angstrom": [10.5, 10.5, 29.0], "elements": "Si Si O O Si O Si O O O O O Si O O O Si O O O O Si O O Si O O O O O Si O O O O O O Si O O Si O O O Si O O O O O O Si O Si O O O Si O Si Si O Si Si Si Si Si O Si O Si O O O O Hf O Hf O O Hf O O Hf Hf Hf O Hf Hf O Hf O O O O O O O O Hf Hf O O O Hf Hf O Hf O O O O O Hf O O Hf Hf O O O Hf O O O O O Hf O O O Hf Hf O O O O Hf Hf Hf O O O O O Pb Pb O O O O O Ti O O Ti Pb O O Pb O Ti O Ti", "tags": "11101100101010010100111100111001100011101110011100100000011110100000011022212222111112112111122221212221221222112112221111211121112221221121212111111111111111111111", "positions_angstrom": [[0.243, 6.264, 12.8], [9.678, 3.98, 11.366], [9.753, 8.034, 9.633], [8.092, 8.083, 7.69], [0.042, 2.141, 8.878], [3.839, 5.486, 11.876], [3.524, 4.917, 7.716], [3.116, 3.634, 6.771], [0.115, 9.653, 11.389], [4.098, 6.416, 5.224], [3.959, 3.085, 11.184], [0.769, 2.7, 5.795], [1.559, 8.929, 11.83], [2.774, 8.664, 6.194], [2.64, 6.227, 7.357], [7.555, 1.792, 9.734], [5.498, 5.743, 5.856], [10.282, 2.887, 10.313], [1.29, 6.825, 5.268], [4.812, 10.078, 5.788], [5.075, 8.987, 10.188], [4.253, 4.576, 10.626], [0.184, 5.232, 11.525], [5.67, 1.17, 11.577], [6.309, 0.128, 5.982], [5.06, 5.32, 7.363], [6.842, 8.932, 18.093], [5.018, 7.782, 12.557], [3.346, 4.728, 9.298], [6.863, 2.955, 7.425], [2.055, 2.389, 6.751], [5.081, 1.95, 9.068], [2.436, 8.8, 10.448], [10.346, 6.828, 7.609], [1.585, 2.335, 8.309], [8.13, 5.674, 8.703], [10.386, 1.153, 14.26], [9.158, 2.025, 13.745], [3.386, 0.605, 10.57], [6.619, 6.899, 5.8], [9.776, 9.661, 9.944], [10.353, 0.485, 9.078], [6.88, 7.015, 10.696], [3.594, 10.123, 8.223], [2.75, 7.057, 5.963], [8.206, 4.579, 11.031], [5.803, 4.753, 10.118], [8.236, 9.944, 10.132], [6.418, 1.572, 5.223], [9.166, 7.465, 5.368], [8.188, 2.536, 14.975], [3.431, 10.082, 6.617], [10.021, 4.987, 5.858], [7.791, 7.989, 6.083], [2.642, 0.963, 6.253], [6.151, 4.342, 5.249], [6.517, 0.387, 7.567], [5.991, 8.247, 11.35], [1.288, 7.437, 12.376], [3.639, 9.69, 9.802], [4.542, 1.727, 10.578], [9.66, 3.036, 7.778], [7.228, 5.507, 10.134], [9.029, 7.041, 8.53], [10.364, 6.546, 5.998], [6.956, 3.012, 5.792], [6.589, 1.735, 8.453], [8.534, 3.008, 5.396], [9.867, 3.431, 6.203], [9.581, 3.331, 12.86], [2.725, 2.885, 16.299], [7.341, 9.453, 5.53], [6.029, 7.387, 23.771], [8.421, 9.136, 21.764], [3.221, 0.386, 23.718], [1.936, 5.596, 15.686], [5.7, 2.137, 21.96], [9.838, 0.383, 22.249], [6.028, 0.387, 23.771], [3.172, 9.137, 21.762], [0.449, 7.466, 18.197], [1.05, 2.09, 18.412], [1.838, 7.41, 19.716], [2.822, 2.182, 19.631], [0.428, 4.04, 18.37], [7.173, 9.136, 23.348], [9.673, 5.7, 18.069], [7.936, 2.142, 19.711], [4.587, 7.386, 22.244], [1.732, 5.634, 17.949], [2.938, 9.172, 19.618], [6.338, 0.631, 16.446], [6.889, 5.768, 18.054], [5.7, 5.636, 21.959], [3.171, 2.138, 21.762], [0.779, 0.383, 23.774], [3.171, 5.64, 21.762], [6.991, 4.027, 19.796], [8.469, 3.887, 23.723], [8.297, 5.671, 19.61], [1.925, 5.634, 23.349], [6.028, 3.888, 23.773], [0.45, 9.135, 21.961], [4.321, 9.0, 18.092], [7.174, 5.636, 23.349], [1.924, 2.134, 23.349], [6.226, 2.163, 18.475], [7.174, 2.135, 23.35], [0.779, 3.884, 23.777], [3.22, 3.886, 23.717], [6.404, 3.719, 16.626], [4.327, 7.384, 20.137], [8.421, 2.137, 21.765], [5.653, 7.338, 18.59], [1.758, 0.346, 20.015], [3.221, 7.387, 23.72], [9.837, 7.384, 22.249], [4.588, 3.887, 22.245], [4.263, 0.481, 19.883], [9.504, 3.817, 19.973], [4.319, 3.845, 20.034], [3.014, 5.627, 19.63], [0.449, 5.634, 21.962], [7.051, 7.338, 20.041], [9.296, 6.902, 13.148], [9.598, 7.371, 20.075], [0.448, 2.135, 21.964], [5.673, 0.108, 18.318], [1.765, 3.993, 19.896], [1.594, 9.333, 18.033], [0.781, 7.384, 23.774], [1.926, 9.133, 23.348], [9.837, 3.884, 22.25], [3.522, 2.66, 17.748], [8.47, 7.387, 23.724], [8.47, 0.385, 23.722], [7.033, 0.25, 19.84], [8.225, 9.036, 19.654], [4.588, 0.388, 22.246], [0.284, 0.292, 18.598], [5.699, 9.137, 21.958], [9.509, 0.407, 20.123], [8.421, 5.638, 21.764], [3.387, 4.144, 15.503], [3.356, 6.818, 14.812], [2.588, 9.0, 15.422], [7.696, 5.085, 15.169], [5.948, 5.514, 13.992], [6.97, 9.309, 12.11], [1.029, 7.421, 16.239], [0.839, 5.459, 14.079], [2.61, 1.485, 15.521], [5.701, 4.134, 18.395], [4.45, 5.635, 18.185], [8.324, 1.113, 12.67], [7.365, 0.635, 11.228], [1.904, 1.598, 13.379], [9.587, 9.102, 18.138], [2.122, 9.766, 13.103], [8.824, 9.038, 13.47], [1.192, 3.665, 16.458], [7.311, 2.094, 16.618], [8.792, 1.908, 17.867], [4.489, 6.277, 13.404]]}, "structure_after_r2SCAN": {"cell_angstrom": [10.5, 10.5, 29.0], "elements": "Si Si O O Si O Si O O O O O Si O O O Si O O O O Si O O Si O O O O O Si O O O O O O Si O O Si O O O Si O O O O O O Si O Si O O O Si O Si Si O Si Si Si Si Si O Si O Si O O O O Hf O Hf O O Hf O O Hf Hf Hf O Hf Hf O Hf O O O O O O O O Hf Hf O O O Hf Hf O Hf O O O O O Hf O O Hf Hf O O O Hf O O O O O Hf O O O Hf Hf O O O O Hf Hf Hf O O O O O Pb Pb O O O O O Ti O O Ti Pb O O Pb O Ti O Ti", "tags": "11101100101010010100111100111001100011101110011100100000011110100000011022212222111112112111122221212221221222112112221111211121112221221121212111111111111111111111", "positions_angstrom": [[0.266, 6.258, 12.603], [9.719, 3.995, 11.234], [9.756, 8.022, 9.633], [8.092, 8.083, 7.69], [0.043, 2.114, 8.829], [3.898, 5.501, 11.82], [3.524, 4.917, 7.716], [3.116, 3.634, 6.771], [0.115, 9.698, 11.29], [4.098, 6.416, 5.224], [4.01, 3.07, 11.197], [0.769, 2.7, 5.795], [1.558, 8.958, 11.688], [2.774, 8.664, 6.194], [2.64, 6.227, 7.357], [7.579, 1.795, 9.712], [5.498, 5.743, 5.856], [10.301, 2.841, 10.261], [1.29, 6.825, 5.268], [4.812, 10.078, 5.788], [5.132, 9.004, 10.151], [4.282, 4.551, 10.596], [0.18, 5.292, 11.283], [5.735, 1.156, 11.585], [6.309, 0.128, 5.982], [5.06, 5.32, 7.363], [7.064, 8.993, 17.633], [5.037, 7.823, 12.498], [3.346, 4.693, 9.292], [6.863, 2.955, 7.425], [2.055, 2.389, 6.751], [5.095, 1.941, 9.083], [2.448, 8.792, 10.331], [10.346, 6.828, 7.609], [1.585, 2.335, 8.309], [8.13, 5.674, 8.703], [10.521, 1.187, 14.16], [9.323, 2.037, 13.559], [3.442, 0.582, 10.586], [6.619, 6.899, 5.8], [9.757, 9.66, 9.856], [10.335, 0.462, 8.976], [6.896, 6.995, 10.679], [3.594, 10.123, 8.223], [2.75, 7.057, 5.963], [8.207, 4.539, 11.005], [5.822, 4.718, 10.08], [8.206, 9.917, 10.017], [6.418, 1.572, 5.223], [9.166, 7.465, 5.368], [8.29, 2.624, 14.671], [3.431, 10.082, 6.617], [10.021, 4.987, 5.858], [7.791, 7.989, 6.083], [2.642, 0.963, 6.253], [6.151, 4.342, 5.249], [6.517, 0.387, 7.567], [6.046, 8.257, 11.314], [1.246, 7.491, 12.246], [3.684, 9.686, 9.778], [4.595, 1.709, 10.6], [9.66, 3.036, 7.778], [7.235, 5.487, 10.114], [9.029, 7.041, 8.53], [10.364, 6.546, 5.998], [6.956, 3.012, 5.792], [6.589, 1.735, 8.453], [8.534, 3.008, 5.396], [9.867, 3.431, 6.203], [9.756, 3.368, 12.732], [2.969, 2.954, 15.855], [7.341, 9.453, 5.53], [6.253, 7.451, 23.311], [8.645, 9.2, 21.304], [3.445, 0.45, 23.258], [2.104, 5.649, 15.354], [5.924, 2.201, 21.5], [10.062, 0.447, 21.789], [6.252, 0.452, 23.311], [3.395, 9.202, 21.301], [0.64, 7.534, 17.766], [1.267, 2.154, 18.006], [2.051, 7.479, 19.276], [3.037, 2.246, 19.187], [0.633, 4.09, 17.968], [7.396, 9.2, 22.888], [9.875, 5.747, 17.626], [8.129, 2.215, 19.277], [4.811, 7.451, 21.784], [1.922, 5.706, 17.535], [3.15, 9.23, 19.168], [6.476, 0.705, 16.041], [7.105, 5.852, 17.599], [5.924, 5.7, 21.499], [3.395, 2.202, 21.302], [1.003, 0.448, 23.314], [3.395, 5.704, 21.302], [7.205, 4.108, 19.354], [8.693, 3.952, 23.263], [8.497, 5.74, 19.153], [2.148, 5.698, 22.889], [6.252, 3.952, 23.313], [0.673, 9.2, 21.501], [4.532, 9.064, 17.651], [7.398, 5.7, 22.889], [2.148, 2.199, 22.889], [6.394, 2.22, 18.103], [7.397, 2.2, 22.889], [1.003, 3.949, 23.317], [3.443, 3.951, 23.257], [6.501, 3.799, 16.237], [4.544, 7.45, 19.684], [8.644, 2.202, 21.305], [5.877, 7.405, 18.142], [1.968, 0.395, 19.569], [3.444, 7.451, 23.26], [10.06, 7.448, 21.789], [4.812, 3.952, 21.785], [4.47, 0.543, 19.447], [9.716, 3.884, 19.546], [4.533, 3.915, 19.592], [3.224, 5.701, 19.187], [0.672, 5.699, 21.502], [7.264, 7.413, 19.598], [9.306, 6.816, 13.048], [9.815, 7.44, 19.611], [0.672, 2.199, 21.504], [5.877, 0.162, 17.898], [1.984, 4.06, 19.469], [1.811, 9.386, 17.584], [1.004, 7.449, 23.314], [2.149, 9.198, 22.888], [10.06, 3.948, 21.79], [3.749, 2.762, 17.317], [8.694, 7.451, 23.264], [8.694, 0.449, 23.262], [7.248, 0.303, 19.403], [8.44, 9.111, 19.192], [4.812, 0.452, 21.786], [0.509, 0.356, 18.148], [5.923, 9.202, 21.498], [9.727, 0.466, 19.662], [8.644, 5.703, 21.304], [3.578, 4.201, 15.0], [3.588, 6.87, 14.691], [2.814, 9.082, 15.105], [8.048, 5.185, 14.827], [6.248, 5.618, 13.745], [7.056, 9.289, 12.081], [1.149, 7.481, 15.811], [0.948, 5.427, 13.805], [2.847, 1.525, 15.134], [5.882, 4.203, 17.968], [4.646, 5.71, 17.739], [8.524, 1.08, 12.504], [7.416, 0.614, 11.168], [1.959, 1.633, 13.079], [9.796, 9.177, 17.677], [2.166, 9.802, 12.92], [8.954, 9.017, 13.361], [1.438, 3.704, 16.074], [7.414, 2.191, 16.261], [8.956, 2.03, 17.441], [4.676, 6.242, 13.308]]}, "run_times": ["melt and quench of 2 cells with the learned potential PET-MAD, 64 runs (164 atoms): 3,334 to 6,077 s each on 4 vCPUs (AMD EPYC).", "r²SCAN relaxation, 127 runs (164 atoms): 115 to 1,108 s each on 16 vCPUs (AMD EPYC, Intel Xeon).", "HSE06 single point, 4 runs (164 atoms): 477 to 693 s each on 16 vCPUs (AMD EPYC)."]}